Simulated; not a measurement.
{"formula": "ZnGa4As4S", "space_group": "R3m", "property": "infrared spectrum", "method": {"name": "r²SCAN, from the harmonic vibrations at Γ and the Born charges", "program": "dft", "known_error": "In our tests of r²SCAN on 200 measured infrared and Raman lines of 41 crystals, half of the frequencies were within 1.6% and nine in ten within 7%, soft ones worst, but no intensity was compared with a measurement."}, "notes": ["By symmetry, the optical modes are 9A1 + 9E, seen in both Raman and infrared spectra.", "Only a few kinds of bond are examined in naming a mode's motion, so it may also stretch others.", "The lines are at their harmonic, transverse frequencies. Stability away from Γ wasn't calculated. Intensities are areas, averaged over directions and for a mole of the formula as it's written. A relative one has the largest as 100. Brackets give the direction of the field that is absorbed. Only the main shares of the kinetic energy are given."], "values": {"infrared_active_lines": 18, "strongest_line_cm-1": 273, "its_intensity_km_per_mol": 854, "total_intensity_km_per_mol": 2308, "highest_polar_longitudinal_frequency_cm-1": 360, "lines": [{"frequency_cm-1": 45, "symmetry": "E (⊥ c)", "relative_intensity": 0, "raman_active": true, "kinetic_energy": "As 50%, Ga 49%"}, {"frequency_cm-1": 49, "symmetry": "E (⊥ c)", "relative_intensity": 0, "raman_active": true, "kinetic_energy": "As 36%, Ga 36%, Zn 21%"}, {"frequency_cm-1": 62, "symmetry": "E (⊥ c)", "relative_intensity": 0, "raman_active": true, "kinetic_energy": "Ga 51%, As 49%"}, {"frequency_cm-1": 65, "symmetry": "E (⊥ c)", "relative_intensity": 0, "raman_active": true, "kinetic_energy": "Zn 45%, Ga 22%, As 22%"}, {"frequency_cm-1": 103, "symmetry": "A1 (∥ c)", "relative_intensity": 0, "raman_active": true, "kinetic_energy": "As 50%, Ga 42%"}, {"frequency_cm-1": 112, "symmetry": "A1 (∥ c)", "relative_intensity": 0, "raman_active": true, "kinetic_energy": "Ga 39%, As 35%, Zn 17%"}, {"frequency_cm-1": 183, "symmetry": "A1 (∥ c)", "relative_intensity": 1, "raman_active": true, "kinetic_energy": "As 40%, Ga 36%, Zn 21%"}, {"frequency_cm-1": 198, "symmetry": "A1 (∥ c)", "relative_intensity": 0, "raman_active": true, "kinetic_energy": "Ga 69%, As 20%"}, {"frequency_cm-1": 218, "symmetry": "E (⊥ c)", "relative_intensity": 45, "raman_active": true, "kinetic_energy": "S 75%, Zn 23%"}, {"frequency_cm-1": 243, "symmetry": "A1 (∥ c)", "relative_intensity": 1, "raman_active": true, "kinetic_energy": "As 56%, Ga 25%, Zn 18%"}, {"frequency_cm-1": 255, "symmetry": "A1 (∥ c)", "relative_intensity": 22, "raman_active": true, "kinetic_energy": "As 55%, Ga 34%"}, {"frequency_cm-1": 265, "symmetry": "E (⊥ c)", "relative_intensity": 7, "raman_active": true, "kinetic_energy": "As 50%, Ga 49%"}, {"frequency_cm-1": 265, "symmetry": "A1 (∥ c)", "relative_intensity": 40, "raman_active": true, "kinetic_energy": "Ga 50%, As 47%"}, {"frequency_cm-1": 266, "symmetry": "E (⊥ c)", "relative_intensity": 0, "raman_active": true, "kinetic_energy": "As 51%, Ga 49%"}, {"frequency_cm-1": 269, "symmetry": "E (⊥ c)", "relative_intensity": 10, "raman_active": true, "kinetic_energy": "Ga 50%, As 49%"}, {"frequency_cm-1": 273, "symmetry": "E (⊥ c)", "relative_intensity": 100, "raman_active": true, "kinetic_energy": "Ga 51%, As 48%"}, {"frequency_cm-1": 275, "symmetry": "A1 (∥ c)", "relative_intensity": 0, "raman_active": true, "kinetic_energy": "As 50%, Ga 40%"}, {"frequency_cm-1": 344, "symmetry": "A1 (∥ c)", "relative_intensity": 44, "raman_active": true, "kinetic_energy": "S 73%, Ga 24%", "motion": "stretches Ga–S"}]}, "structure": {"cell": {"a": 3.977, "c": 48.6}, "sites": [["Zn", "3a", 0, 0, 0], ["Ga", "3a", 0, 0, 0.1994], ["Ga", "3a", 0, 0, 0.3978], ["Ga", "3a", 0, 0, 0.6003], ["Ga", "3a", 0, 0, 0.7985], ["As", "3a", 0, 0, 0.1486], ["As", "3a", 0, 0, 0.5496], ["As", "3a", 0, 0, 0.7477], ["As", "3a", 0, 0, 0.9505], ["S", "3a", 0, 0, 0.3501]], "relaxed_in": "r²SCAN", "starting_structure": "a calculated one, made by putting other elements into a structure from the Materials Project or the Crystallography Open Database and relaxing it with the learned potential PET-OMat"}, "ground_state": {"method": "r²SCAN", "program": "dft", "energy_above_hull_meV_per_atom": 22, "magnetic_order": "none"}, "notes_on_the_results": {"notes": ["The Born charges, as means over directions and each element's atoms, are 2.15 for Zn, 2.14 for Ga, −2.01 for As and −2.66 for S. A line's dipole needn't follow from the mean Born charges, since their principal values run from −3.57 to −2.21 for S.", "The remaining notes are on the crystal's structure and ground state.", "At its size, the gap in r²SCAN is typically 20 to 40% too narrow, by our tests, and can be under half the real one."]}, "run_times": {"this_property": ["r²SCAN DFPT Γ-point phonons, permittivity and Born charges with their ground state (10 atoms, 121 k-points, 484-point k-mesh for the density and further k-points of its own for the field's response): 3.0 min on 16 vCPUs (AMD EPYC)."]}}